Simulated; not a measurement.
{"material": "amorphous Ge₀.₈Mg₀.₂O₁.₈ on GaN", "family": "amorphous insulators on GaN and silicon carbide", "design": {"channel": "GaN", "host": "Ge", "guest": "Mg", "share": 0.2, "nitrogen": 0}, "what": "one periodic stack of amorphous Ge₀.₈Mg₀.₂O₁.₈ and GaN(0001), with two interfaces", "formula": "Ga120Mg9Ge36H18N120O90", "method": "Quenched from the melt with the learned potential PET-MAD, and partly relaxed in r²SCAN with the channel's inner planes held. The barriers use this stack's line-up, HSE06 edges for the channel, and dielectric-dependent PBE0 edges for the vibrating glass. The channel is two mirrored halves, whose backs are capped with hydrogen and face each other across a gap.", "check_against_measurements": {"summary": "Barriers for holes were compared with 18 photoemission values from three groups, mostly of simple oxides on GaN. A change of insulator within one group's values was 0.63 eV off, against 1.03 eV for predicting no change, but among the metal oxides alone it was hardly better than predicting no change. Barriers for electrons failed the same check (1.6 eV off, no better than no change), and oxynitrides, the interface's own dipole and the other properties are unchecked.", "properties": {"barrier for holes": {"bar": "missed, with an error in a change of 0.63 eV, where 0.5 was allowed and predicting no change gives 1.03", "least_change_taken_as_resolved": "0.65 eV"}}, "failed": {"barrier for electrons": "an error in a change of 1.63 eV, against a bar of 0.50 and 1.60 for predicting no change"}}, "known_limit": "Against 12 measured cases on GaN and SiC, ten of this method's conduction edges were within about 0.8 eV, as often high as low. MgO's was about 3 eV too low, and that of an oxide of Al and Ti 1.5 eV too high. So a change in the barrier for electrons between insulators was no better than predicting none.", "caveats": ["By our own rule, a cell is partly crystallised if its cations' strongest Bragg peak is over half a perfect crystal's. Glassy ones have 0.15 to 0.4 of it, and some lie between.", "The hybrid's gaps of these glasses can miss those of real films by about 2 eV either way. Silica's is 9.9 eV against a measured 8.9 (Afanas'ev and Stesmans, 2000), and MgO's barriers on GaN are 2.3 eV for holes and 0.1 for electrons, against a measured 1.2 and 2.8 (Supardan and colleagues, 2019)."], "quench_ps": 14.4, "partly_crystallised": false, "strongest_bragg_peak_of_the_cations": 0.164, "barriers_ev": {"electrons": 0.913, "holes": 2.019}, "r2scan_gap_at_one_k_point_ev": 1.665, "largest_force_left_ev_angstrom": 0.104, "structure_from_learned_potential": {"lattice_angstrom": [[9.567, 5.524, 0.0], [-9.567, 5.524, 0.0], [0.0, 0.0, 47.672]], "sites_fractional": [["Ga", 0.003, 0.4958, 0.5911], ["Ga", 0.1695, 0.8319, 0.5899], ["Ga", 0.9974, 0.9934, 0.5909], ["Ga", 0.1707, 0.3328, 0.5881], ["Ga", 0.3347, 0.667, 0.5886], ["Ga", 0.3345, 0.1651, 0.5882], ["Ga", 0.5066, 0.5043, 0.588], ["Ga", 0.6655, 0.8335, 0.5875], ["Ga", 0.5026, 0.0027, 0.586], ["Ga", 0.6705, 0.3349, 0.5895], ["Ga", 0.8389, 0.6649, 0.5876], ["Ga", 0.8382, 0.1656, 0.5889], ["N", 0.1657, 0.6636, 0.5758], ["N", 0.3335, 0.9999, 0.5744], ["N", 0.1655, 0.1623, 0.5763], ["N", 0.337, 0.501, 0.5754], ["N", 0.4992, 0.8346, 0.5739], ["N", 0.5026, 0.3349, 0.5753], ["N", 0.6718, 0.6683, 0.5747], ["N", 0.8348, 0.9977, 0.5753], ["N", 0.6715, 0.1681, 0.5753], ["N", 0.8371, 0.4961, 0.5756], ["N", 0.0055, 0.8333, 0.5751], ["N", 0.0045, 0.3325, 0.5747], ["Ga", 0.1658, 0.6659, 0.5349], ["Ga", 0.3324, 0.9995, 0.5339], ["Ga", 0.1658, 0.1654, 0.5348], ["Ga", 0.3336, 0.5003, 0.5343], ["Ga", 0.4996, 0.8332, 0.5336], ["Ga", 0.5007, 0.3336, 0.5344], ["Ga", 0.6675, 0.6669, 0.534], ["Ga", 0.8341, 1.0, 0.5345], ["Ga", 0.668, 0.1674, 0.5343], ["Ga", 0.8343, 0.4991, 0.5347], ["Ga", 0.0014, 0.834, 0.5346], ["Ga", 0.0005, 0.3338, 0.5344], ["N", 0.0, 0.5, 0.5207], ["N", 0.1667, 0.8333, 0.5207], ["N", 0.0, 0.0, 0.5207], ["N", 0.1667, 0.3333, 0.5207], ["N", 0.3333, 0.6667, 0.5207], ["N", 0.3333, 0.1667, 0.5207], ["N", 0.5, 0.5, 0.5207], ["N", 0.6667, 0.8333, 0.5207], ["N", 0.5, 0.0, 0.5207], ["N", 0.6667, 0.3333, 0.5207], ["N", 0.8333, 0.6667, 0.5207], ["N", 0.8333, 0.1667, 0.5207], ["Ga", 0.0, 0.5, 0.4796], ["Ga", 0.1667, 0.8333, 0.4796], ["Ga", 0.0, 0.0, 0.4796], ["Ga", 0.1667, 0.3333, 0.4796], ["Ga", 0.3333, 0.6667, 0.4796], ["Ga", 0.3333, 0.1667, 0.4796], ["Ga", 0.5, 0.5, 0.4796], ["Ga", 0.6667, 0.8333, 0.4796], ["Ga", 0.5, 0.0, 0.4796], ["Ga", 0.6667, 0.3333, 0.4796], ["Ga", 0.8333, 0.6667, 0.4796], ["Ga", 0.8333, 0.1667, 0.4796], ["N", 0.1667, 0.6667, 0.4662], ["N", 0.3333, 1.0, 0.4662], ["N", 0.1667, 0.1667, 0.4662], ["N", 0.3333, 0.5, 0.4662], ["N", 0.5, 0.8333, 0.4662], ["N", 0.5, 0.3333, 0.4662], ["N", 0.6667, 0.6667, 0.4662], ["N", 0.8333, 1.0, 0.4662], ["N", 0.6667, 0.1667, 0.4662], ["N", 0.8333, 0.5, 0.4662], ["N", 0.0, 0.8333, 0.4662], ["N", 1.0, 0.3333, 0.4662], ["Ga", 0.1667, 0.6667, 0.4251], ["Ga", 0.3333, 1.0, 0.4251], ["Ga", 0.1667, 0.1667, 0.4251], ["Ga", 0.3333, 0.5, 0.4251], ["Ga", 0.5, 0.8333, 0.4251], ["Ga", 0.5, 0.3333, 0.4251], ["Ga", 0.6667, 0.6667, 0.4251], ["Ga", 0.8333, 1.0, 0.4251], ["Ga", 0.6667, 0.1667, 0.4251], ["Ga", 0.8333, 0.5, 0.4251], ["Ga", 0.0, 0.8333, 0.4251], ["Ga", 1.0, 0.3333, 0.4251], ["N", 0.0, 0.5, 0.4117], ["N", 0.1667, 0.8333, 0.4117], ["N", 0.0, 0.0, 0.4117], ["N", 0.1667, 0.3333, 0.4117], ["N", 0.3333, 0.6667, 0.4117], ["N", 0.3333, 0.1667, 0.4117], ["N", 0.5, 0.5, 0.4117], ["N", 0.6667, 0.8333, 0.4117], ["N", 0.5, 0.0, 0.4117], ["N", 0.6667, 0.3333, 0.4117], ["N", 0.8333, 0.6667, 0.4117], ["N", 0.8333, 0.1667, 0.4117], ["Ga", 0.0, 0.5, 0.3706], ["Ga", 0.1667, 0.8333, 0.3706], ["Ga", 0.0, 0.0, 0.3706], ["Ga", 0.1667, 0.3333, 0.3706], ["Ga", 0.3333, 0.6667, 0.3706], ["Ga", 0.3333, 0.1667, 0.3706], ["Ga", 0.5, 0.5, 0.3706], ["Ga", 0.6667, 0.8333, 0.3706], ["Ga", 0.5, 0.0, 0.3706], ["Ga", 0.6667, 0.3333, 0.3706], ["Ga", 0.8333, 0.6667, 0.3706], ["Ga", 0.8333, 0.1667, 0.3706], ["N", 0.1667, 0.6667, 0.3572], ["N", 0.3333, 1.0, 0.3572], ["N", 0.1667, 0.1667, 0.3572], ["N", 0.3333, 0.5, 0.3572], ["N", 0.5, 0.8333, 0.3572], ["N", 0.5, 0.3333, 0.3572], ["N", 0.6667, 0.6667, 0.3572], ["N", 0.8333, 1.0, 0.3572], ["N", 0.6667, 0.1667, 0.3572], ["N", 0.8333, 0.5, 0.3572], ["N", 0.0, 0.8333, 0.3572], ["N", 1.0, 0.3333, 0.3572], ["H", 0.3333, 1.0, 0.3358], ["H", 0.1667, 0.1667, 0.3358], ["H", 0.3333, 0.5, 0.3358], ["H", 0.5, 0.8333, 0.3358], ["H", 0.6667, 0.6667, 0.3358], ["H", 0.6667, 0.1667, 0.3358], ["H", 0.8333, 0.5, 0.3358], ["H", 0.0, 0.8333, 0.3358], ["H", 1.0, 0.3333, 0.3358], ["Ga", 0.0019, 0.5031, 0.0041], ["Ga", 0.1693, 0.8381, 0.0012], ["Ga", 0.0058, 0.0038, 0.999], ["Ga", 0.1696, 0.3375, 0.0012], ["Ga", 0.3309, 0.6709, 0.9998], ["Ga", 0.3317, 0.165, 0.9986], ["Ga", 0.4971, 0.5045, 0.0012], ["Ga", 0.6685, 0.8365, 0.0008], ["Ga", 0.5033, 0.0112, 0.0015], ["Ga", 0.6734, 0.3309, 0.9967], ["Ga", 0.824, 0.6608, 0.9982], ["Ga", 0.8416, 0.169, 0.003], ["N", 0.1687, 0.6721, 0.0147], ["N", 0.3339, 0.0046, 0.015], ["N", 0.1671, 0.1702, 0.0139], ["N", 0.3324, 0.506, 0.0145], ["N", 0.4996, 0.838, 0.0117], ["N", 0.5048, 0.3363, 0.0103], ["N", 0.6647, 0.6686, 0.014], ["N", 0.837, 0.9992, 0.0137], ["N", 0.6756, 0.1722, 0.0145], ["N", 0.8312, 0.5009, 0.0131], ["N", 0.9948, 0.83, 0.0116], ["N", 0.0053, 0.3367, 0.0155], ["Ga", 0.1677, 0.668, 0.0552], ["Ga", 0.3332, 0.0011, 0.055], ["Ga", 0.1667, 0.1668, 0.0544], ["Ga", 0.3329, 0.5007, 0.055], ["Ga", 0.4998, 0.8339, 0.0541], ["Ga", 0.501, 0.3331, 0.0531], ["Ga", 0.667, 0.6669, 0.0546], ["Ga", 0.8344, 0.9997, 0.0546], ["Ga", 0.6681, 0.1684, 0.0549], ["Ga", 0.8317, 0.5, 0.0542], ["Ga", 0.9986, 0.8325, 0.0535], ["Ga", 0.0012, 0.3334, 0.0556], ["N", 0.0, 0.5, 0.0679], ["N", 0.1667, 0.8333, 0.0679], ["N", 0.0, 0.0, 0.0679], ["N", 0.1667, 0.3333, 0.0679], ["N", 0.3333, 0.6667, 0.0679], ["N", 0.3333, 0.1667, 0.0679], ["N", 0.5, 0.5, 0.0679], ["N", 0.6667, 0.8333, 0.0679], ["N", 0.5, 0.0, 0.0679], ["N", 0.6667, 0.3333, 0.0679], ["N", 0.8333, 0.6667, 0.0679], ["N", 0.8333, 0.1667, 0.0679], ["Ga", 0.0, 0.5, 0.109], ["Ga", 0.1667, 0.8333, 0.109], ["Ga", 0.0, 0.0, 0.109], ["Ga", 0.1667, 0.3333, 0.109], ["Ga", 0.3333, 0.6667, 0.109], ["Ga", 0.3333, 0.1667, 0.109], ["Ga", 0.5, 0.5, 0.109], ["Ga", 0.6667, 0.8333, 0.109], ["Ga", 0.5, 0.0, 0.109], ["Ga", 0.6667, 0.3333, 0.109], ["Ga", 0.8333, 0.6667, 0.109], ["Ga", 0.8333, 0.1667, 0.109], ["N", 0.1667, 0.6667, 0.1224], ["N", 0.3333, 1.0, 0.1224], ["N", 0.1667, 0.1667, 0.1224], ["N", 0.3333, 0.5, 0.1224], ["N", 0.5, 0.8333, 0.1224], ["N", 0.5, 0.3333, 0.1224], ["N", 0.6667, 0.6667, 0.1224], ["N", 0.8333, 1.0, 0.1224], ["N", 0.6667, 0.1667, 0.1224], ["N", 0.8333, 0.5, 0.1224], ["N", 0.0, 0.8333, 0.1224], ["N", 1.0, 0.3333, 0.1224], ["Ga", 0.1667, 0.6667, 0.1634], ["Ga", 0.3333, 1.0, 0.1634], ["Ga", 0.1667, 0.1667, 0.1634], ["Ga", 0.3333, 0.5, 0.1634], ["Ga", 0.5, 0.8333, 0.1634], ["Ga", 0.5, 0.3333, 0.1634], ["Ga", 0.6667, 0.6667, 0.1634], ["Ga", 0.8333, 1.0, 0.1634], ["Ga", 0.6667, 0.1667, 0.1634], ["Ga", 0.8333, 0.5, 0.1634], ["Ga", 0.0, 0.8333, 0.1634], ["Ga", 1.0, 0.3333, 0.1634], ["N", 0.0, 0.5, 0.1769], ["N", 0.1667, 0.8333, 0.1769], ["N", 0.0, 0.0, 0.1769], ["N", 0.1667, 0.3333, 0.1769], ["N", 0.3333, 0.6667, 0.1769], ["N", 0.3333, 0.1667, 0.1769], ["N", 0.5, 0.5, 0.1769], ["N", 0.6667, 0.8333, 0.1769], ["N", 0.5, 0.0, 0.1769], ["N", 0.6667, 0.3333, 0.1769], ["N", 0.8333, 0.6667, 0.1769], ["N", 0.8333, 0.1667, 0.1769], ["Ga", 0.0, 0.5, 0.2179], ["Ga", 0.1667, 0.8333, 0.2179], ["Ga", 0.0, 0.0, 0.2179], ["Ga", 0.1667, 0.3333, 0.2179], ["Ga", 0.3333, 0.6667, 0.2179], ["Ga", 0.3333, 0.1667, 0.2179], ["Ga", 0.5, 0.5, 0.2179], ["Ga", 0.6667, 0.8333, 0.2179], ["Ga", 0.5, 0.0, 0.2179], ["Ga", 0.6667, 0.3333, 0.2179], ["Ga", 0.8333, 0.6667, 0.2179], ["Ga", 0.8333, 0.1667, 0.2179], ["N", 0.1667, 0.6667, 0.2313], ["N", 0.3333, 1.0, 0.2313], ["N", 0.1667, 0.1667, 0.2313], ["N", 0.3333, 0.5, 0.2313], ["N", 0.5, 0.8333, 0.2313], ["N", 0.5, 0.3333, 0.2313], ["N", 0.6667, 0.6667, 0.2313], ["N", 0.8333, 1.0, 0.2313], ["N", 0.6667, 0.1667, 0.2313], ["N", 0.8333, 0.5, 0.2313], ["N", 0.0, 0.8333, 0.2313], ["N", 1.0, 0.3333, 0.2313], ["H", 0.3333, 1.0, 0.2527], ["H", 0.1667, 0.1667, 0.2527], ["H", 0.3333, 0.5, 0.2527], ["H", 0.5, 0.8333, 0.2527], ["H", 0.6667, 0.6667, 0.2527], ["H", 0.6667, 0.1667, 0.2527], ["H", 0.8333, 0.5, 0.2527], ["H", 0.0, 0.8333, 0.2527], ["H", 1.0, 0.3333, 0.2527], ["O", 0.5277, 0.2412, 0.9177], ["O", 0.7031, 0.5333, 0.6995], ["O", 0.2635, 0.5232, 0.9165], ["O", 0.6843, 0.8377, 0.9619], ["Ge", 0.2602, 0.2087, 0.7881], ["Ge", 0.8472, 0.2916, 0.9442], ["Ge", 0.0135, 0.1292, 0.8755], ["Ge", 0.9053, 0.8001, 0.6462], ["O", 0.1582, 0.4593, 0.8456], ["O", 0.0071, 0.2835, 0.6764], ["O", 0.4785, 0.2949, 0.672], ["Ge", 0.3683, 0.0759, 0.8391], ["Mg", 0.9294, 0.168, 0.7821], ["O", 0.7494, 0.7569, 0.6651], ["O", 0.7587, 0.7875, 0.9167], ["O", 0.1975, 0.8358, 0.6284], ["Ge", 0.6647, 0.8438, 0.7776], ["Ge", 0.7312, 0.9001, 0.8426], ["O", 0.4658, 0.9967, 0.8294], ["O", 0.5397, 0.5252, 0.9201], ["O", 0.2221, 0.0307, 0.9116], ["O", 0.4316, 0.2144, 0.7308], ["O", 0.5049, 0.9906, 0.7236], ["O", 0.2231, 0.9402, 0.8578], ["O", 0.4338, 0.9317, 0.9224], ["Ge", 0.7885, 0.3465, 0.7511], ["O", 0.6337, 0.8262, 0.625], ["O", 0.8785, 0.177, 0.9648], ["O", 0.4111, 0.4562, 0.8335], ["O", 0.7703, 0.3167, 0.7163], ["Ge", 0.8024, 0.1949, 0.8485], ["O", 0.2351, 0.0429, 0.6912], ["O", 0.1237, 0.6228, 0.7581], ["O", 0.7823, 0.9074, 0.8064], ["O", 0.9155, 0.9877, 0.8544], ["O", 0.9984, 0.5457, 0.8127], ["O", 0.7701, 0.5446, 0.8909], ["O", 0.5073, 0.5201, 0.6273], ["O", 0.0698, 0.8414, 0.7315], ["Mg", 0.6672, 0.4352, 0.9266], ["O", 0.4811, 0.0117, 0.6259], ["O", 0.4678, 0.5032, 0.728], ["Ge", 0.1524, 0.9241, 0.7625], ["O", 0.4111, 0.3586, 0.7778], ["O", 0.589, 0.1526, 0.6729], ["O", 0.2675, 0.3094, 0.6881], ["O", 0.7197, 0.1446, 0.9237], ["Ge", 0.0131, 0.3157, 0.64], ["O", 0.1883, 0.2336, 0.8637], ["O", 0.7591, 0.5555, 0.833], ["O", 0.7372, 0.3531, 0.9579], ["O", 0.1759, 0.3313, 0.6278], ["Ge", 0.1429, 0.6112, 0.836], ["O", 0.9632, 0.0034, 0.7063], ["O", 0.1957, 0.8729, 0.9636], ["O", 0.2812, 0.6782, 0.9592], ["Ge", 0.4107, 0.8204, 0.8343], ["O", 0.454, 0.2225, 0.8581], ["O", 0.825, 0.5096, 0.766], ["O", 0.2964, 0.5436, 0.7671], ["O", 0.3291, 0.9574, 0.7633], ["O", 0.4922, 0.6156, 0.6776], ["Ge", 0.4432, 0.5183, 0.7631], ["O", 0.6291, 0.2079, 0.767], ["O", 0.7487, 0.3094, 0.8612], ["O", 0.3508, 0.6916, 0.627], ["Ge", 0.792, 0.9403, 0.7181], ["Ge", 0.347, 0.8365, 0.6397], ["Ge", 0.5879, 0.6834, 0.6461], ["O", 0.014, 0.4671, 0.629], ["Ge", 0.1498, 0.8752, 0.8901], ["O", 0.9463, 0.3454, 0.7632], ["O", 0.2978, 0.1833, 0.9623], ["O", 0.746, 0.6073, 0.9609], ["Ge", 0.8234, 0.4904, 0.8569], ["Mg", 0.6894, 0.3672, 0.6864], ["O", 0.0118, 0.0969, 0.9121], ["Ge", 0.1433, 0.4977, 0.9452], ["Mg", 0.0783, 0.4429, 0.8841], ["O", 0.8022, 0.9875, 0.755], ["O", 0.2754, 0.7193, 0.8093], ["O", 0.4719, 0.5652, 0.9647], ["O", 0.2803, 0.2871, 0.9182], ["O", 0.051, 0.7947, 0.7871], ["O", 0.9771, 0.8206, 0.8848], ["O", 0.9859, 0.9602, 0.6289], ["Ge", 0.5599, 0.9981, 0.6891], ["Ge", 0.5046, 0.1799, 0.6422], ["O", 0.1136, 0.2895, 0.738], ["O", 0.9931, 0.3905, 0.9214], ["Ge", 0.9905, 0.6156, 0.7804], ["Ge", 0.1355, 0.3404, 0.7018], ["Ge", 0.361, 0.4521, 0.9342], ["O", 0.1599, 0.7483, 0.9114], ["O", 0.8681, 0.1697, 0.6265], ["Ge", 0.7988, 0.7189, 0.8864], ["O", 0.6858, 0.7629, 0.7256], ["Ge", 0.1255, 0.4611, 0.748], ["Ge", 0.2374, 0.3612, 0.8361], ["O", 0.0054, 0.7972, 0.6746], ["O", 0.5908, 0.6506, 0.7825], ["Mg", 0.6023, 0.5888, 0.8266], ["O", 0.2802, 0.7283, 0.8605], ["O", 0.5437, 0.7813, 0.8327], ["O", 0.1487, 0.26, 0.8049], ["O", 0.6926, 0.0207, 0.8599], ["Ge", 0.2768, 0.8209, 0.9397], ["O", 0.0068, 0.5603, 0.8652], ["O", 0.8541, 0.2015, 0.8151], ["O", 0.5229, 0.8612, 0.7736], ["Ge", 0.0625, 0.9207, 0.7004], ["Ge", 0.1623, 0.1148, 0.9368], ["Mg", 0.3509, 0.3525, 0.6467], ["O", 0.1678, 0.5083, 0.712], ["Ge", 0.6475, 0.6761, 0.9448], ["Ge", 0.3534, 0.2157, 0.6989], ["O", 0.7018, 0.7361, 0.8594], ["Ge", 0.4828, 0.0994, 0.7463], ["O", 0.1997, 0.3872, 0.9621], ["O", 0.9465, 0.2442, 0.8733], ["O", 0.8512, 0.6545, 0.6253], ["Mg", 0.3748, 0.2183, 0.8928], ["Mg", 0.3266, 0.7543, 0.7694], ["O", 0.0063, 0.4865, 0.9662], ["O", 0.715, 0.9946, 0.6929], ["Ge", 0.6061, 0.61, 0.7039], ["O", 0.2944, 0.0989, 0.8084], ["O", 0.5132, 0.0956, 0.9681], ["O", 0.6552, 0.3174, 0.6281], ["O", 0.4107, 0.8581, 0.6742], ["O", 0.1487, 0.0814, 0.7638], ["O", 0.013, 0.0141, 0.9599], ["Ge", 0.5472, 0.1084, 0.9321], ["O", 0.3558, 0.1824, 0.6273], ["Mg", 0.8438, 0.998, 0.9387]]}, "structure_after_r2scan": {"lattice_angstrom": [[9.567, 5.524, 0.0], [-9.567, 5.524, 0.0], [0.0, 0.0, 47.672]], "sites_fractional": [["Ga", 0.0025, 0.4945, 0.5907], ["Ga", 0.1686, 0.8305, 0.5893], ["Ga", 0.9964, 0.9914, 0.5907], ["Ga", 0.17, 0.3312, 0.5879], ["Ga", 0.3335, 0.665, 0.5882], ["Ga", 0.3339, 0.1633, 0.5878], ["Ga", 0.5058, 0.5023, 0.588], ["Ga", 0.6644, 0.831, 0.5877], ["Ga", 0.5018, 0.0006, 0.5859], ["Ga", 0.6693, 0.3327, 0.5893], ["Ga", 0.8381, 0.6631, 0.5871], ["Ga", 0.8375, 0.164, 0.5886], ["N", 0.1651, 0.6623, 0.5755], ["N", 0.3334, 0.9985, 0.5743], ["N", 0.1648, 0.1605, 0.5762], ["N", 0.3367, 0.4996, 0.5753], ["N", 0.499, 0.833, 0.574], ["N", 0.5019, 0.3334, 0.5752], ["N", 0.6708, 0.6665, 0.5747], ["N", 0.8336, 0.9955, 0.5753], ["N", 0.6706, 0.1662, 0.5753], ["N", 0.8363, 0.4942, 0.5755], ["N", 0.0047, 0.8318, 0.5749], ["N", 0.0041, 0.3311, 0.5745], ["Ga", 0.1657, 0.6658, 0.5347], ["Ga", 0.3325, 0.9994, 0.5338], ["Ga", 0.1657, 0.1652, 0.5347], ["Ga", 0.3336, 0.5001, 0.5343], ["Ga", 0.4998, 0.8332, 0.5337], ["Ga", 0.5006, 0.3336, 0.5343], ["Ga", 0.6673, 0.6668, 0.534], ["Ga", 0.8339, 0.9996, 0.5346], ["Ga", 0.6679, 0.1672, 0.5343], ["Ga", 0.8342, 0.4987, 0.5346], ["Ga", 0.0013, 0.8339, 0.5344], ["Ga", 0.0006, 0.3337, 0.5343], ["N", 0.0, 0.5, 0.5207], ["N", 0.1667, 0.8333, 0.5207], ["N", 0.0, 0.0, 0.5207], ["N", 0.1667, 0.3333, 0.5207], ["N", 0.3333, 0.6667, 0.5207], ["N", 0.3333, 0.1667, 0.5207], ["N", 0.5, 0.5, 0.5207], ["N", 0.6667, 0.8333, 0.5207], ["N", 0.5, 0.0, 0.5207], ["N", 0.6667, 0.3333, 0.5207], ["N", 0.8333, 0.6667, 0.5207], ["N", 0.8333, 0.1667, 0.5207], ["Ga", 0.0, 0.5, 0.4796], ["Ga", 0.1667, 0.8333, 0.4796], ["Ga", 0.0, 0.0, 0.4796], ["Ga", 0.1667, 0.3333, 0.4796], ["Ga", 0.3333, 0.6667, 0.4796], ["Ga", 0.3333, 0.1667, 0.4796], ["Ga", 0.5, 0.5, 0.4796], ["Ga", 0.6667, 0.8333, 0.4796], ["Ga", 0.5, 0.0, 0.4796], ["Ga", 0.6667, 0.3333, 0.4796], ["Ga", 0.8333, 0.6667, 0.4796], ["Ga", 0.8333, 0.1667, 0.4796], ["N", 0.1667, 0.6667, 0.4662], ["N", 0.3333, 1.0, 0.4662], ["N", 0.1667, 0.1667, 0.4662], ["N", 0.3333, 0.5, 0.4662], ["N", 0.5, 0.8333, 0.4662], ["N", 0.5, 0.3333, 0.4662], ["N", 0.6667, 0.6667, 0.4662], ["N", 0.8333, 1.0, 0.4662], ["N", 0.6667, 0.1667, 0.4662], ["N", 0.8333, 0.5, 0.4662], ["N", 0.0, 0.8333, 0.4662], ["N", 1.0, 0.3333, 0.4662], ["Ga", 0.1667, 0.6667, 0.4251], ["Ga", 0.3333, 1.0, 0.4251], ["Ga", 0.1667, 0.1667, 0.4251], ["Ga", 0.3333, 0.5, 0.4251], ["Ga", 0.5, 0.8333, 0.4251], ["Ga", 0.5, 0.3333, 0.4251], ["Ga", 0.6667, 0.6667, 0.4251], ["Ga", 0.8333, 1.0, 0.4251], ["Ga", 0.6667, 0.1667, 0.4251], ["Ga", 0.8333, 0.5, 0.4251], ["Ga", 0.0, 0.8333, 0.4251], ["Ga", 1.0, 0.3333, 0.4251], ["N", 0.0, 0.5, 0.4117], ["N", 0.1667, 0.8333, 0.4117], ["N", 0.0, 0.0, 0.4117], ["N", 0.1667, 0.3333, 0.4117], ["N", 0.3333, 0.6667, 0.4117], ["N", 0.3333, 0.1667, 0.4117], ["N", 0.5, 0.5, 0.4117], ["N", 0.6667, 0.8333, 0.4117], ["N", 0.5, 0.0, 0.4117], ["N", 0.6667, 0.3333, 0.4117], ["N", 0.8333, 0.6667, 0.4117], ["N", 0.8333, 0.1667, 0.4117], ["Ga", 0.0, 0.5, 0.3706], ["Ga", 0.1667, 0.8333, 0.3706], ["Ga", 0.0, 0.0, 0.3706], ["Ga", 0.1667, 0.3333, 0.3706], ["Ga", 0.3333, 0.6667, 0.3706], ["Ga", 0.3333, 0.1667, 0.3706], ["Ga", 0.5, 0.5, 0.3706], ["Ga", 0.6667, 0.8333, 0.3706], ["Ga", 0.5, 0.0, 0.3706], ["Ga", 0.6667, 0.3333, 0.3706], ["Ga", 0.8333, 0.6667, 0.3706], ["Ga", 0.8333, 0.1667, 0.3706], ["N", 0.1667, 0.6667, 0.3572], ["N", 0.3333, 1.0, 0.3572], ["N", 0.1667, 0.1667, 0.3572], ["N", 0.3333, 0.5, 0.3572], ["N", 0.5, 0.8333, 0.3572], ["N", 0.5, 0.3333, 0.3572], ["N", 0.6667, 0.6667, 0.3572], ["N", 0.8333, 1.0, 0.3572], ["N", 0.6667, 0.1667, 0.3572], ["N", 0.8333, 0.5, 0.3572], ["N", 0.0, 0.8333, 0.3572], ["N", 1.0, 0.3333, 0.3572], ["H", 0.3333, 1.0, 0.3358], ["H", 0.1667, 0.1667, 0.3358], ["H", 0.3333, 0.5, 0.3358], ["H", 0.5, 0.8333, 0.3358], ["H", 0.6667, 0.6667, 0.3358], ["H", 0.6667, 0.1667, 0.3358], ["H", 0.8333, 0.5, 0.3358], ["H", 0.0, 0.8333, 0.3358], ["H", 1.0, 0.3333, 0.3358], ["Ga", 0.0006, 0.5054, 0.0036], ["Ga", 0.1663, 0.8369, 0.0009], ["Ga", 0.0029, 0.0023, 0.9991], ["Ga", 0.1668, 0.3371, 0.0012], ["Ga", 0.3294, 0.6711, 0.9994], ["Ga", 0.3283, 0.1642, 0.9982], ["Ga", 0.4935, 0.5035, 0.0013], ["Ga", 0.6653, 0.8357, 0.0008], ["Ga", 0.4999, 0.0102, 0.0012], ["Ga", 0.6726, 0.3322, 0.997], ["Ga", 0.8199, 0.6591, 0.9977], ["Ga", 0.8375, 0.1676, 0.0022], ["N", 0.1683, 0.6728, 0.0148], ["N", 0.331, 0.0043, 0.0148], ["N", 0.1645, 0.1697, 0.0139], ["N", 0.3294, 0.5054, 0.0146], ["N", 0.4975, 0.8378, 0.0119], ["N", 0.5021, 0.3354, 0.0101], ["N", 0.6619, 0.6677, 0.0139], ["N", 0.8345, 0.9989, 0.0136], ["N", 0.6723, 0.1716, 0.0141], ["N", 0.8293, 0.5013, 0.0131], ["N", 0.9918, 0.8284, 0.0115], ["N", 0.0014, 0.3364, 0.0147], ["Ga", 0.1677, 0.6682, 0.0551], ["Ga", 0.3328, 0.0009, 0.0549], ["Ga", 0.1664, 0.1669, 0.0544], ["Ga", 0.3325, 0.5008, 0.0551], ["Ga", 0.4992, 0.8337, 0.054], ["Ga", 0.5005, 0.3328, 0.0531], ["Ga", 0.6668, 0.6669, 0.0546], ["Ga", 0.8341, 0.9998, 0.0545], ["Ga", 0.6676, 0.1681, 0.0547], ["Ga", 0.8317, 0.5002, 0.0542], ["Ga", 0.9982, 0.8321, 0.0535], ["Ga", 0.0007, 0.3335, 0.0552], ["N", 0.0, 0.5, 0.0679], ["N", 0.1667, 0.8333, 0.0679], ["N", 0.0, 0.0, 0.0679], ["N", 0.1667, 0.3333, 0.0679], ["N", 0.3333, 0.6667, 0.0679], ["N", 0.3333, 0.1667, 0.0679], ["N", 0.5, 0.5, 0.0679], ["N", 0.6667, 0.8333, 0.0679], ["N", 0.5, 0.0, 0.0679], ["N", 0.6667, 0.3333, 0.0679], ["N", 0.8333, 0.6667, 0.0679], ["N", 0.8333, 0.1667, 0.0679], ["Ga", 0.0, 0.5, 0.109], ["Ga", 0.1667, 0.8333, 0.109], ["Ga", 0.0, 0.0, 0.109], ["Ga", 0.1667, 0.3333, 0.109], ["Ga", 0.3333, 0.6667, 0.109], ["Ga", 0.3333, 0.1667, 0.109], ["Ga", 0.5, 0.5, 0.109], ["Ga", 0.6667, 0.8333, 0.109], ["Ga", 0.5, 0.0, 0.109], ["Ga", 0.6667, 0.3333, 0.109], ["Ga", 0.8333, 0.6667, 0.109], ["Ga", 0.8333, 0.1667, 0.109], ["N", 0.1667, 0.6667, 0.1224], ["N", 0.3333, 1.0, 0.1224], ["N", 0.1667, 0.1667, 0.1224], ["N", 0.3333, 0.5, 0.1224], ["N", 0.5, 0.8333, 0.1224], ["N", 0.5, 0.3333, 0.1224], ["N", 0.6667, 0.6667, 0.1224], ["N", 0.8333, 1.0, 0.1224], ["N", 0.6667, 0.1667, 0.1224], ["N", 0.8333, 0.5, 0.1224], ["N", 0.0, 0.8333, 0.1224], ["N", 1.0, 0.3333, 0.1224], ["Ga", 0.1667, 0.6667, 0.1634], ["Ga", 0.3333, 1.0, 0.1634], ["Ga", 0.1667, 0.1667, 0.1634], ["Ga", 0.3333, 0.5, 0.1634], ["Ga", 0.5, 0.8333, 0.1634], ["Ga", 0.5, 0.3333, 0.1634], ["Ga", 0.6667, 0.6667, 0.1634], ["Ga", 0.8333, 1.0, 0.1634], ["Ga", 0.6667, 0.1667, 0.1634], ["Ga", 0.8333, 0.5, 0.1634], ["Ga", 0.0, 0.8333, 0.1634], ["Ga", 1.0, 0.3333, 0.1634], ["N", 0.0, 0.5, 0.1769], ["N", 0.1667, 0.8333, 0.1769], ["N", 0.0, 0.0, 0.1769], ["N", 0.1667, 0.3333, 0.1769], ["N", 0.3333, 0.6667, 0.1769], ["N", 0.3333, 0.1667, 0.1769], ["N", 0.5, 0.5, 0.1769], ["N", 0.6667, 0.8333, 0.1769], ["N", 0.5, 0.0, 0.1769], ["N", 0.6667, 0.3333, 0.1769], ["N", 0.8333, 0.6667, 0.1769], ["N", 0.8333, 0.1667, 0.1769], ["Ga", 0.0, 0.5, 0.2179], ["Ga", 0.1667, 0.8333, 0.2179], ["Ga", 0.0, 0.0, 0.2179], ["Ga", 0.1667, 0.3333, 0.2179], ["Ga", 0.3333, 0.6667, 0.2179], ["Ga", 0.3333, 0.1667, 0.2179], ["Ga", 0.5, 0.5, 0.2179], ["Ga", 0.6667, 0.8333, 0.2179], ["Ga", 0.5, 0.0, 0.2179], ["Ga", 0.6667, 0.3333, 0.2179], ["Ga", 0.8333, 0.6667, 0.2179], ["Ga", 0.8333, 0.1667, 0.2179], ["N", 0.1667, 0.6667, 0.2313], ["N", 0.3333, 1.0, 0.2313], ["N", 0.1667, 0.1667, 0.2313], ["N", 0.3333, 0.5, 0.2313], ["N", 0.5, 0.8333, 0.2313], ["N", 0.5, 0.3333, 0.2313], ["N", 0.6667, 0.6667, 0.2313], ["N", 0.8333, 1.0, 0.2313], ["N", 0.6667, 0.1667, 0.2313], ["N", 0.8333, 0.5, 0.2313], ["N", 0.0, 0.8333, 0.2313], ["N", 1.0, 0.3333, 0.2313], ["H", 0.3333, 1.0, 0.2527], ["H", 0.1667, 0.1667, 0.2527], ["H", 0.3333, 0.5, 0.2527], ["H", 0.5, 0.8333, 0.2527], ["H", 0.6667, 0.6667, 0.2527], ["H", 0.6667, 0.1667, 0.2527], ["H", 0.8333, 0.5, 0.2527], ["H", 0.0, 0.8333, 0.2527], ["H", 1.0, 0.3333, 0.2527], ["O", 0.5144, 0.2404, 0.9179], ["O", 0.6902, 0.5192, 0.7008], ["O", 0.2499, 0.5179, 0.9164], ["O", 0.6775, 0.8321, 0.9619], ["Ge", 0.2462, 0.1918, 0.7886], ["Ge", 0.8282, 0.2755, 0.9423], ["Ge", 0.0012, 0.118, 0.8757], ["Ge", 0.9042, 0.7955, 0.6459], ["O", 0.1402, 0.4424, 0.8454], ["O", 0.0076, 0.281, 0.676], ["O", 0.4729, 0.2827, 0.6724], ["Ge", 0.3513, 0.0568, 0.8395], ["Mg", 0.9026, 0.141, 0.7851], ["O", 0.7494, 0.7505, 0.6654], ["O", 0.7446, 0.7799, 0.9163], ["O", 0.1937, 0.8334, 0.6279], ["Ge", 0.6519, 0.8285, 0.7766], ["Ge", 0.7198, 0.892, 0.8423], ["O", 0.451, 0.9803, 0.8297], ["O", 0.5253, 0.5193, 0.9198], ["O", 0.2132, 0.0258, 0.9109], ["O", 0.4267, 0.2029, 0.731], ["O", 0.4991, 0.9819, 0.7233], ["O", 0.2052, 0.9178, 0.8574], ["O", 0.4175, 0.9294, 0.9197], ["Ge", 0.7776, 0.3279, 0.7523], ["O", 0.6296, 0.8171, 0.6253], ["O", 0.8619, 0.1657, 0.9636], ["O", 0.3968, 0.445, 0.8335], ["O", 0.7612, 0.3007, 0.7174], ["Ge", 0.7879, 0.1845, 0.8507], ["O", 0.2283, 0.0345, 0.6916], ["O", 0.1093, 0.6033, 0.7587], ["O", 0.7696, 0.9061, 0.8056], ["O", 0.9058, 0.9824, 0.853], ["O", 0.9854, 0.5322, 0.8132], ["O", 0.7588, 0.5384, 0.8914], ["O", 0.5056, 0.5141, 0.6275], ["O", 0.0634, 0.8273, 0.7311], ["Mg", 0.6592, 0.4326, 0.9277], ["O", 0.4778, 0.0064, 0.6258], ["O", 0.4533, 0.4928, 0.729], ["Ge", 0.1426, 0.9092, 0.7624], ["O", 0.398, 0.3416, 0.7785], ["O", 0.5903, 0.1457, 0.6725], ["O", 0.2653, 0.3028, 0.6881], ["O", 0.7024, 0.14, 0.9209], ["Ge", 0.0128, 0.3142, 0.6397], ["O", 0.1764, 0.2211, 0.8639], ["O", 0.7428, 0.5379, 0.8331], ["O", 0.7308, 0.3469, 0.9579], ["O", 0.1752, 0.3286, 0.6275], ["Ge", 0.1294, 0.5972, 0.8363], ["O", 0.9543, 0.989, 0.7062], ["O", 0.1894, 0.8706, 0.9633], ["O", 0.2848, 0.6804, 0.9588], ["Ge", 0.3977, 0.8048, 0.8351], ["O", 0.438, 0.2042, 0.8582], ["O", 0.8127, 0.4918, 0.7664], ["O", 0.2818, 0.5243, 0.7688], ["O", 0.3185, 0.9414, 0.763], ["O", 0.4895, 0.6091, 0.6779], ["Ge", 0.43, 0.5025, 0.7644], ["O", 0.6185, 0.19, 0.768], ["O", 0.7361, 0.2999, 0.8637], ["O", 0.3458, 0.6877, 0.6266], ["Ge", 0.7833, 0.9272, 0.718], ["Ge", 0.3413, 0.8315, 0.6395], ["Ge", 0.5885, 0.6762, 0.6466], ["O", 0.0142, 0.4655, 0.6286], ["Ge", 0.1382, 0.8661, 0.8907], ["O", 0.9337, 0.323, 0.7641], ["O", 0.2919, 0.1821, 0.962], ["O", 0.7354, 0.601, 0.9605], ["Ge", 0.8106, 0.4796, 0.8577], ["Mg", 0.6825, 0.355, 0.6876], ["O", 0.0001, 0.0833, 0.912], ["Ge", 0.1331, 0.497, 0.9454], ["Mg", 0.0693, 0.4356, 0.8849], ["O", 0.7899, 0.9744, 0.7547], ["O", 0.2632, 0.7054, 0.8098], ["O", 0.4631, 0.56, 0.9648], ["O", 0.2644, 0.2814, 0.918], ["O", 0.0378, 0.7793, 0.7865], ["O", 0.966, 0.8171, 0.8857], ["O", 0.9826, 0.9554, 0.6286], ["Ge", 0.5546, 0.9901, 0.689], ["Ge", 0.5027, 0.1742, 0.6422], ["O", 0.1075, 0.2763, 0.7374], ["O", 0.9807, 0.3825, 0.9224], ["Ge", 0.9777, 0.6, 0.7806], ["Ge", 0.1334, 0.3345, 0.7019], ["Ge", 0.3474, 0.4461, 0.9344], ["O", 0.1475, 0.7396, 0.9121], ["O", 0.8681, 0.1682, 0.6262], ["Ge", 0.7885, 0.7121, 0.8864], ["O", 0.6777, 0.7505, 0.7265], ["Ge", 0.1128, 0.4416, 0.749], ["Ge", 0.223, 0.3477, 0.8361], ["O", 0.0051, 0.7898, 0.6739], ["O", 0.5801, 0.6362, 0.7833], ["Mg", 0.5895, 0.576, 0.827], ["O", 0.2691, 0.7088, 0.8611], ["O", 0.5338, 0.771, 0.8323], ["O", 0.1341, 0.2424, 0.8054], ["O", 0.6797, 0.0079, 0.8611], ["Ge", 0.2697, 0.8163, 0.9397], ["O", 0.9942, 0.55, 0.8656], ["O", 0.8372, 0.1944, 0.8171], ["O", 0.5083, 0.8412, 0.7719], ["Ge", 0.0564, 0.9093, 0.7004], ["Ge", 0.1548, 0.109, 0.9366], ["Mg", 0.3481, 0.3451, 0.6467], ["O", 0.161, 0.4988, 0.7134], ["Ge", 0.635, 0.6693, 0.9447], ["Ge", 0.3476, 0.2064, 0.6994], ["O", 0.6955, 0.7286, 0.8586], ["Ge", 0.4734, 0.085, 0.7467], ["O", 0.1896, 0.3857, 0.9622], ["O", 0.935, 0.234, 0.8747], ["O", 0.8485, 0.6508, 0.6248], ["Mg", 0.3632, 0.2177, 0.8921], ["Mg", 0.3119, 0.7351, 0.7695], ["O", 0.0084, 0.5082, 0.9657], ["O", 0.7064, 0.9793, 0.6924], ["Ge", 0.5941, 0.5965, 0.7053], ["O", 0.2783, 0.0794, 0.8085], ["O", 0.5042, 0.0811, 0.9668], ["O", 0.6524, 0.312, 0.6278], ["O", 0.4025, 0.8531, 0.6742], ["O", 0.1391, 0.0665, 0.7636], ["O", 0.0073, 0.0094, 0.9601], ["Ge", 0.5312, 0.1031, 0.9307], ["O", 0.3554, 0.1789, 0.6269], ["Mg", 0.8376, 0.9846, 0.9386]]}, "definitions": "The barrier for holes is the channel's valence edge less the insulator's, and that for electrons is the insulator's conduction edge less the channel's. By our own rule, the glass's valence edge passes over one filled level for every 20 anions, which in oxides usually puts it 0.2 to 0.7 eV under the highest, and with nitrogen can put it further. Its conduction edge passes over up to as many empty levels that are spread over fewer than ten atoms.", "run_times": ["r²SCAN and HSE06 on the channel's crystal (4 atoms): 11 s on 16 vCPUs (Intel Xeon).", "melt, quench and vibrations of the glass with PET-MAD, 6 runs (112 atoms): 919 to 2,977 s each on 4 vCPUs (AMD EPYC, Intel Xeon).", "r²SCAN relaxation of the glass in the DFT code, 6 runs (112 atoms): 230 to 579 s each on 16 vCPUs (AMD EPYC, Intel Xeon).", "levels of the glass in the DFT code, once with HSE06 and twice with dielectric-dependent PBE0, 6 runs (112 atoms): 541 to 1,096 s each on 16 vCPUs (Intel Xeon).", "melt and quench of the insulator on the channel with PET-MAD, 10 runs (303 atoms): 1,066 to 5,552 s each on 16 vCPUs (AMD EPYC, Intel Xeon).", "r²SCAN relaxation of the stack in the DFT code, 10 runs (393 atoms): 546 to 1,120 s each on 16 vCPUs (Intel Xeon)."]}